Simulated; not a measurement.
{"formula": "MnSeF", "space_group": "P3m1", "property": "relaxed structure and formation energy", "method": {"name": "r²SCAN+rVV10", "program": "dft", "known_error": "On layered crystals in our tests, it missed measured formation enthalpies by 0.08 eV per atom and volumes by 1.9% on average; but in 131 F-rich crystals, r²SCAN+rVV10, mostly without a U, made every volume smaller than the measured one, by 6% on average. Its competing phases and elements may have used any of our builds. Put on one zero, their energies agreed within 0.13 meV per atom in nine of ten, but about one magnetic run in fifty ended in another state."}, "notes": ["A learned potential took the relaxation's first steps, and DFT finished it. No distortion of lower symmetry was looked for, except any that an order of spins or orbitals brings, so the crystal may be unstable against one.", "The hull is built from a list of measured and predicted phases of these elements, in the same method. Most of those were relaxed by a learned potential and then loosely by DFT, which in a few left the potential's cell as it was.", "In our tests the cohesive energies of 22 transition metals missed by 0.4 eV per atom on average, and a compound carries its elements' errors in proportion.", "The states at the Fermi level are averaged over about 0.1 eV.", "Our list of phases has no other structure of this formula, so none was compared.", "Without a U, r²SCAN+rVV10 can turn an insulating oxide or halide with moments into a metal.", "r²SCAN+rVV10 can give a metal moments that are too large, or that the real one lacks, and can choose the wrong order.", "r²SCAN's large moments on Mn made several metals' volumes over 5% too large in our tests."], "caution": "Some of these results are doubtful; see the notes after them.", "values": {"formation_energy_eV_per_atom": -1.571, "energy_above_hull_meV_per_atom": 226, "cohesive_energy_eV_per_atom": 3.92, "band_gap_eV": 0.0, "states_at_fermi_level_per_eV_per_atom": 0.37, "unenhanced_sommerfeld_coefficient_mJ_per_K2_per_mol_of_atoms": 0.86, "density_g_per_cm3": 4.85, "volume_Å3_per_atom": 17.46, "magnetic_order": "ferromagnetic", "kind_of_order_is_decided_in_this_method": false, "net_moment_μB_per_formula_unit": 4.0, "dimensions_of_bonding": 2, "is_polar": true, "nearest_neighbours_Å": {"Mn–F": 2.16, "Mn–Se": 2.51}, "neighbours": {"Mn": "3 F at 2.16 Å and 3 Se at 2.51 Å [MnF₃Se₃ octahedron, angles 85 to 103°]", "Se": "3 Mn at 2.51 Å", "F": "3 Mn at 2.16 Å"}, "shortest_distances_of_other_pairs_Å": {"Mn–Mn": 3.38}, "lowest_mixture_of_other_formulas": [{"formula": "MnF2", "space_group": "Pbcn", "share_of_atoms": 0.5, "formation_energy_eV_per_atom": -2.91, "structure_is_from": "the Materials Project"}, {"formula": "MnSe2", "space_group": "P-3m1", "share_of_atoms": 0.5, "formation_energy_eV_per_atom": -0.685, "structure_is_by_analogy": true}], "energy_above_that_mixture_meV_per_atom": 226}, "structure": {"cell": {"a": 3.376, "c": 5.306}, "sites": [["Mn", "1a", 0, 0, 0], ["Se", "1b", "1/3", "2/3", 0.2966], ["F", "1c", "2/3", "1/3", 0.8244]], "relaxed_in": "r²SCAN+rVV10", "before_relaxation": {"source": "a calculated one from the Alexandria database", "space_group": "P3m1", "cell": {"a": 3.397, "c": 6.048}, "sites": [["Mn", "1a", 0, 0, 0], ["Se", "1b", "1/3", "2/3", 0.293], ["F", "1c", "2/3", "1/3", 0.8412]]}}, "notes_on_the_results": {"notes": ["Another state ties with parallel spins, which are shown by convention.", "Through its 3 Se and 3 F, Mn shares edges with 6 Mn.", "The strongest bonds, judged by their lengths, form layers, and the shortest contact between those is Se–F at 3.41 Å.", "The formation energy is relative to antiferromagnetic δ-Mn (lower in r²SCAN+rVV10 than its usual form), trigonal Se and F₂ molecules.", "The MnF₂ in the mixture lies 3 meV per atom below its usual form, which is in space group P4_2/mnm (COD 9007535).", "The MnSe₂ in the mixture lies 50 meV per atom below a measured form, which is in space group Pa-3 (COD 1010097).", "The magnetic order is undecided, since the lowest states are too close to rank with confidence.", "The Mn ions lie on a symmetry axis and, by a rough count from the net moment, may have their d level partly filled, and no run started from a Jahn–Teller distortion that alternates from ion to ion. So r²SCAN+rVV10 could have missed a gap that needs such a distortion, or an order of the orbitals or charges."]}, "run_times": {"relaxation_and_ground_state": ["The learned potential PET-OMat, first guess at the structure, which DFT may not use (3 atoms): 8 s on 4 vCPUs (Intel Xeon).", "r²SCAN+rVV10 single point, 8 runs (spin-polarised): from 7 s (3 atoms, 756 k-points, light settings) to 10 s (3 atoms, 648 k-points, light settings) on 4 vCPUs (AMD EPYC), summing to 71 s.", "r²SCAN+rVV10 single point, 8 runs (spin-polarised, light settings): from 7 s (6 atoms, 324 k-points) to 21 s (12 atoms, 252 k-points) on 16 vCPUs (AMD EPYC), summing to 1.8 min.", "r²SCAN+rVV10 relaxation, 9 runs (spin-polarised): from 9 s (3 atoms, 847 k-points, 2 steps) to 78 s (6 atoms, 2,800 k-points, 5 steps) on 16 vCPUs (AMD EPYC), summing to 4.9 min.", "r²SCAN+rVV10 single point with band energies, 2 runs (3 atoms, 5,600 k-points, spin-polarised): 15 s (bands at 25 k-points) and 24 s (bands at 439 k-points) on 16 vCPUs (AMD EPYC).", "Together these used 2.0 vCPU-hours."]}}